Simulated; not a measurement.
{"formula": "Cs3CdCl5", "space_group": "I4/mcm", "property": "Seebeck coefficient against doping and temperature", "of": {"carriers": "holes"}, "method": {"name": "Boltzmann equation at a constant relaxation time, on r²SCAN's bands with spin–orbit coupling and without rVV10", "program": "The DFT code and BoltzTraP2 26.3.1", "known_error": "In our only tests with gaps over 1 eV in r²SCAN, on three oxides and TiCoSb, whose gaps reach 2.2 eV, it fell short of all 14 measured coefficients, typically by a third."}, "notes": ["BoltzTraP2 interpolated the bands from 61 k-points that symmetry leaves distinct, and misses further points near the edges by about 3 meV.", "Each mass is that of one parabolic band with as many holes and the same conductivity or Seebeck coefficient.", "While one sign of carrier conducts, the coefficient depends on how the relaxation time changes with energy, and not on its length. The second set of values has scattering in proportion to the density of states, which in doped crystals missed measurements by more, nearly always falling short, and sometimes had the wrong sign.", "Doping only moves the Fermi level in the static crystal's bands, which is crude at 10²¹ per cm³. Phonon drag and polarons are left out, and whether the crystal can be so doped or so heated isn't calculated.", "The remaining notes are on the crystal's structure and ground state.", "The gap of a halide in r²SCAN+rVV10 is typically 25 to 35% too narrow, by our tests."], "caution": "Some of these results are doubtful; see the notes after them.", "values": {"net_doping_per_cm3": [1e+18, 1e+19, 1e+20, 1e+21], "seebeck_coefficient_microvolt_per_K": {"300 K": [762, 564, 365, 159], "600 K": [786, 587, 388, 184], "900 K": [803, 605, 406, 204]}, "seebeck_coefficient_with_scattering_by_density_of_states_microvolt_per_K": {"300 K": [744, 546, 350, 158], "600 K": [781, 583, 384, 180], "900 K": [800, 602, 403, 200]}, "seebeck_coefficient_by_axis_microvolt_per_K": {"a": {"300 K": [761, 563, 364, 157], "600 K": [781, 583, 384, 178], "900 K": [798, 600, 401, 198]}, "c": {"300 K": [832, 634, 440, 282], "600 K": [900, 701, 503, 300], "900 K": [883, 685, 486, 281]}}, "conductivity_over_relaxation_time_1e18_per_ohm_m_s": {"300 K": [0.0054, 0.054, 0.54, 5.0], "600 K": [0.0036, 0.036, 0.36, 3.3], "900 K": [0.0025, 0.025, 0.25, 2.3]}, "conductivity_over_relaxation_time_by_axis_1e18_per_ohm_m_s": {"a": {"300 K": [0.008, 0.08, 0.79, 7.4], "600 K": [0.0052, 0.052, 0.52, 4.7], "900 K": [0.0036, 0.036, 0.35, 3.2]}, "c": {"300 K": [0.00026, 0.0026, 0.026, 0.25], "600 K": [0.00043, 0.0043, 0.043, 0.46], "900 K": [0.00047, 0.0047, 0.047, 0.49]}}, "fermi_level_below_the_valence_band_top_eV": {"300 K": [-0.17, -0.11, -0.05, 0.02], "600 K": [-0.4, -0.28, -0.16, -0.03], "900 K": [-0.63, -0.45, -0.27, -0.08]}, "conductivity_mass_in_electron_masses": {"300 K": [5.2, 5.2, 5.2, 5.6], "600 K": [7.8, 7.8, 7.9, 8.6], "900 K": [11, 11, 11, 12]}, "seebeck_mass_in_electron_masses": {"300 K": [8.0, 8.0, 7.9, 6.7], "600 K": [4.8, 4.8, 4.8, 4.2], "900 K": [3.7, 3.7, 3.6, 3.3]}, "highest_power_factor_over_relaxation_time_1e10_W_per_m_K2_s": {"300 K": 13, "600 K": 11, "900 K": 9.6}, "doping_at_that_power_factor_per_cm3": {"300 K": 7e+20, "600 K": 8e+20, "900 K": 1e+21}, "seebeck_coefficient_at_that_power_factor_microvolt_per_K": {"300 K": 195, "600 K": 202, "900 K": 204}, "gap_of_these_bands_eV": 4.16}, "structure": {"cell": {"a": 9.035, "c": 15.183}, "sites": [["Cs", "4a", 0, 0, 0.25], ["Cs", "8h", 0.156, 0.656, 0], ["Cd", "4b", 0, 0.5, 0.25], ["Cl", "4c", 0, 0, 0], ["Cl", "16l", 0.1532, 0.6532, 0.3479]], "relaxed_in": "r²SCAN+rVV10", "starting_structure": "a calculated one from the Materials Cloud three-dimensional crystals database, as copied in the data set Massive Atomic Diversity"}, "ground_state": {"method": "r²SCAN+rVV10", "program": "dft", "energy_above_hull_meV_per_atom": 28, "magnetic_order": "none"}, "notes_on_the_results": {"notes": ["The holes are so heavy that they may hop rather than move in bands, which the calculation assumes.", "The bands have a gap of 4.16 eV, against a gap of 4.19 eV without spin–orbit coupling.", "Within 0.3 eV of their top, the valence bands have maxima at Γ (one valley), at the zone-boundary point k = (0.5, 0.5, 0) (one valley, 0.03 eV lower), at Γ (one valley, 0.03 eV lower), at the zone-boundary point k = (0, 0, 1) (one valley, 0.11 eV lower) and further off at other points. Here k is in the reciprocal axes of the conventional cell. Valleys with a barrier of under 15 meV between them count as one.", "The values without an axis are for grains of all orientations side by side. It can conduct under 5% as well along c as it does at best, so the coefficient there is of little use.", "The highest power factor is sought among the dopings of 10¹⁷ to 10²¹ per cm³ that give the coefficient the carriers' own sign, and leave the Fermi level within 0.5 eV of the gap. At 900 K it is still rising at one of those limits."]}, "run_times": {"this_property": ["r²SCAN single point, 2 runs (18 atoms): 10 s (16 k-points) and 22 s (75 k-points) on 4 vCPUs (AMD EPYC).", "r²SCAN single point with band energies (18 atoms, 16 k-points, bands at 37 k-points): 17 s on 16 vCPUs (AMD EPYC).", "r²SCAN single point with band energies (18 atoms, 16 k-points, bands at 17 k-points): 17 s on 4 vCPUs (AMD EPYC).", "r²SCAN+SOC single point with band energies, 3 runs (18 atoms, 16 k-points): from 13 s (bands at 16 k-points) to 72 s (bands at 61 k-points) on 16 vCPUs, summing to 1.8 min.", "BoltzTraP2, band interpolation and Boltzmann transport (18 atoms, 14 bands, 61 irreducible k-points): 3 s on 4 vCPUs (Intel Xeon).", "BoltzTraP2, band interpolation and search for valleys (18 atoms, 14 bands, 61 irreducible k-points): 2 s on 4 vCPUs (Intel Xeon).", "Together these used 36 vCPU-minutes."]}}